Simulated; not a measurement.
{"formula": "Y4ZnN2S", "space_group": "P-6m2", "property": "plasma frequency and Fermi velocity", "method": {"name": "r²SCAN", "program": "The DFT code and BoltzTraP2 26.3.1", "known_error": "In our tests on 28 metals, its plasma frequencies missed the measured ones by 13% in the median and were mostly too high, most of all in the magnets Fe and FeSn, at 1.7 and 2.6 times the measured."}, "notes": ["BoltzTraP2 interpolated the bands from 280 irreducible k-points. The sums over the Fermi surface are at 300 K, without spin–orbit coupling. The plasma frequency is Drude's, unscreened. All electrons are taken to have one mean free path λ, which isn't calculated. Correlations that make electrons heavier are left out."], "values": {"plasma_frequency_eV": 2.51, "rms_fermi_velocity_1e5_m_per_s": 4.1, "resistivity_times_mean_free_path_1e-16_ohm_m2": 33.2, "lowest_plasma_frequency_eV": 0.78, "highest_plasma_frequency_eV": 3.03, "resistivity_times_mean_free_path_along_best_axis_1e-16_ohm_m2": 22.9, "resistivity_times_mean_free_path_along_worst_axis_1e-16_ohm_m2": 330}, "structure": {"cell": {"a": 3.587, "c": 13.501}, "sites": [["Y", "2g", 0, 0, 0.36], ["Y", "2h", "1/3", "2/3", 0.163], ["Zn", "1a", 0, 0, 0], ["N", "2i", "2/3", "1/3", 0.2706], ["S", "1d", "1/3", "2/3", 0.5]], "relaxed_in": "r²SCAN", "starting_structure": "a calculated one from the Open Quantum Materials Database"}, "ground_state": {"method": "r²SCAN", "program": "dft", "energy_above_hull_meV_per_atom": 113, "magnetic_order": "none"}, "notes_on_the_results": {"notes": ["The plasma frequency is 3.03 eV in the ab plane and 0.78 along c, with a root mean square of 2.51. On their own k-mesh, these sums have 0.27 states per eV and atom at the Fermi level.", "The resistivity times λ is 22.9 × 10⁻¹⁶ Ω m² in the ab plane and 330 along c, with a harmonic mean of 33.2."]}, "run_times": {"this_property": ["r²SCAN single point with band energies, 2 runs (8 atoms, 363 k-points): 29 s (bands at 63 k-points) and 47 s (bands at 111 k-points) on 4 vCPUs (Intel Xeon).", "r²SCAN single point with band energies, 3 runs (8 atoms, 363 k-points): from 10 s (bands at 280 k-points) to 17 s (bands at 320 k-points) on 16 vCPUs (Intel Xeon), summing to 40 s.", "BoltzTraP2, band interpolation and Boltzmann transport, 3 runs (8 atoms, 3 bands): from 3 s (280 irreducible k-points) to 4 s (111 irreducible k-points) on 4 vCPUs (Intel Xeon), summing to 11 s.", "Together these used 16 vCPU-minutes."]}}